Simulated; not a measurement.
{"formula": "Ba2CaPd4In3", "space_group": "P-4m2", "property": "plasma frequency and Fermi velocity", "method": {"name": "r²SCAN", "program": "The DFT code and BoltzTraP2 26.3.1", "known_error": "In our tests on 28 metals, its plasma frequencies missed the measured ones by 13% in the median and were mostly too high, most of all in the magnets Fe and FeSn, at 1.7 and 2.6 times the measured."}, "notes": ["BoltzTraP2 interpolated the bands from 216 irreducible k-points. The sums over the Fermi surface are at 300 K, without spin–orbit coupling. The plasma frequency is Drude's, unscreened. All electrons are taken to have one mean free path λ, which isn't calculated. Correlations that make electrons heavier are left out."], "structure": {"cell": {"a": 4.792, "c": 11.169}, "sites": [["Ba", "2g", 0, 0.5, 0.2707], ["Ca", "1a", 0, 0, 0], ["Pd", "1c", 0.5, 0.5, 0.5], ["Pd", "1d", 0, 0, 0.5], ["Pd", "2g", 0, 0.5, 0.8583], ["In", "1b", 0.5, 0.5, 0], ["In", "2g", 0, 0.5, 0.6116]], "relaxed_in": "r²SCAN", "starting_structure": "a calculated one from the Alexandria database"}, "values": {"plasma_frequency_eV": 3.67, "rms_fermi_velocity_1e5_m_per_s": 4.63, "resistivity_times_mean_free_path_1e-16_ohm_m2": 18.1, "lowest_plasma_frequency_eV": 3.33, "highest_plasma_frequency_eV": 3.83, "resistivity_times_mean_free_path_along_best_axis_1e-16_ohm_m2": 16.7, "resistivity_times_mean_free_path_along_worst_axis_1e-16_ohm_m2": 21.8}, "ground_state": {"method": "r²SCAN", "program": "dft", "energy_above_hull_meV_per_atom": 39, "magnetic_order": "none"}, "notes_on_the_results": {"notes": ["The plasma frequency is 3.83 eV in the ab plane and 3.33 along c, with a root mean square of 3.67. On their own k-mesh, these sums have 0.62 states per eV and atom at the Fermi level.", "The resistivity times λ is 16.7 × 10⁻¹⁶ Ω m² in the ab plane and 21.8 along c, with a harmonic mean of 18.1."]}, "run_times": {"this_property": ["r²SCAN single point with band energies (10 atoms, 192 k-points, bands at 40 k-points): 31 s on 4 vCPUs (AMD EPYC).", "r²SCAN single point with band energies, 4 runs (10 atoms, 192 k-points): from 16 s (bands at 92 k-points) to 54 s (bands at 320 k-points) on 16 vCPUs (AMD EPYC), summing to 2.1 min.", "BoltzTraP2, band interpolation and Boltzmann transport, 3 runs (10 atoms, 9 bands): from 3 s (216 irreducible k-points) to 4 s (92 irreducible k-points) on 4 vCPUs (AMD EPYC), summing to 11 s.", "Together these used 37 vCPU-minutes."]}}